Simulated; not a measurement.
{"formula": "KAs4O6At", "space_group": "P6/mmm", "property": "effective masses", "method": {"name": "r²SCAN+rVV10 without spin–orbit coupling or phonons, as the bare bands' conductivity masses, averaged over each edge's carriers at 300 K", "program": "The DFT code and BoltzTraP2 26.3.1", "known_error": "Without spin–orbit coupling, masses in compounds of Tl, Pb, Bi, Po or At can be far off, and in our tests on two lead chalcogenides were about four times the measured ones or more."}, "notes": ["A carrier's mass is the harmonic mean over directions.", "The distance to the next band is the least at one k-point, among the states within 0.1 eV of the edge.", "Spin–orbit coupling on its heavy atoms can change the masses markedly.", "The remaining notes are on the crystal's structure and ground state.", "Nearly all the compounds of At from which the hull is built are copies of like elements' compounds, so a missing competing phase is likelier than usual.", "Spin–orbit coupling, left out unless a result names it, is strong in At. In our r²SCAN tests it raised four astatides' formation energies by 0.2 eV per At atom, lowered KAtF₄'s by as much, and narrowed the astatides' gaps by up to 0.9 eV.", "The gap in r²SCAN+rVV10 is typically 20 to 30% too narrow, by our tests.", "With spin–orbit coupling a gap in r²SCAN+rVV10 is usually too narrow, so it needn't be nearer the real one than the gap without."], "values": {"electron_mass_mₑ": 0.47, "electron_masses_by_direction_mₑ": {"in the ab plane": 0.37, "along c": 0.9}, "electron_density_of_states_mass_mₑ": 0.46, "effective_density_of_conduction_states_at_300_K_per_cm3": 7.8e+18, "conduction_bottom_at": "Γ", "distance_to_the_next_conduction_band_eV": 0.08, "hole_mass_mₑ": 0.85, "hole_masses_by_direction_mₑ": {"in the ab plane": 0.62, "along c": 3.4}, "hole_density_of_states_mass_mₑ": 2.1, "effective_density_of_valence_states_at_300_K_per_cm3": 7.7e+19, "valence_top_at": "L", "distance_to_the_next_valence_band_eV": 1.38}, "structure": {"cell": {"a": 5.281, "c": 9.143}, "sites": [["K", "1a", 0, 0, 0], ["As", "4h", "1/3", "2/3", 0.2797], ["O", "6i", 0.5, 0, 0.173], ["At", "1b", 0, 0, 0.5]], "relaxed_in": "r²SCAN+rVV10", "starting_structure": "a guess, made by putting other elements into another crystal's structure, with its cell estimated from like compounds, by learned potentials and a fit to DFT's volumes"}, "ground_state": {"method": "r²SCAN+rVV10", "program": "dft", "energy_above_hull_meV_per_atom": 0, "magnetic_order": "none"}, "run_times": {"this_property": ["r²SCAN+rVV10 single point with band energies (12 atoms, 75 k-points, bands at 30 k-points): 22 s on 4 vCPUs (Intel Xeon).", "r²SCAN+rVV10 single point with band energies, 4 runs (12 atoms, 75 k-points): from 14 s (bands at 150 k-points) to 40 s (bands at 320 k-points) on 16 vCPUs (Intel Xeon), summing to 1.9 min.", "BoltzTraP2, band interpolation and Boltzmann transport (12 atoms, 4 bands, 294 irreducible k-points): 4 s on 4 vCPUs (AMD EPYC).", "Together these used 31 vCPU-minutes."]}}